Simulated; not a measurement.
{"material": "amorphous SiO₂/largely crystalline HfO₂ with an oxide layer of 50% Ba and 50% Y", "family": "dipole layers between amorphous silica and largely crystalline hafnia", "design": {"dopant": "Y", "codopant": "Ba", "share": 50}, "added_cations_1e14_per_cm2": {"Ba": 3.63, "Y": 3.63}, "method": "Learned potentials made this structure. NEP89 quenched the two films, and PET-MAD relaxed them, and then, with every mass set to 25 u, melted the middle of the stack at 5000 K, held it at 3200 K for 4.5 ps, cooled it to 1400 K in 9 ps and then to 100 K, and relaxed it. r²SCAN at 500 eV (PAW, Γ point, dipole correction) then relaxed it for up to 12 steps, towards 0.12 eV/Å. Atoms tagged 0 stayed where the potentials put them, and those tagged 2 moved as one body. The undoped stacks' and crystalline oxides' values were calculated beforehand in the DFT code, with the same PAW files. A threshold shift is the vacuum step of a blank, which is the same stack with a layer of HfO₂, less this stack's.", "check_against_measurements": "This method missed its check: for six elements, differences between mean shifts were 0.32 V off, where 0.25 was allowed and predicting no change gives 0.44. That supports a large change's direction, and not its size. The other quantities are unchecked. No measured shift was compared for Ba. Measured with Y alone, in other stacks: −0.14 V for 0.1 nm of its oxide, and −0.22 V for 0.7 nm (Zheng et al., IEEE Transactions on Electron Devices, 2022).", "limits": "There is no silicon channel, gate metal or fixed charge, and the layer was put at the interface by hand. The potentials have no explicit long-range electrostatics. PET-MAD's energies favour large dipoles more than r²SCAN's do, so it probably exaggerates differences between layers. The slab's free faces can set its gap. The melt's height is fixed by an assumed volume for each oxide, which the added thickness mostly repeats.", "note": "This is one small glass. Its step scatters from glass to glass by 0.6 to 1.2 V, depending on the layer, so only the mean of many is a prediction. A state's shares are as the DFT code divides it among the atoms, and another division would give other shares.", "zero_of_the_shifts": "The blank only adds HfO₂ to HfO₂, which should shift nothing, yet its vacuum step lies 0.26 ± 0.05 V from that of the stack with no layer, for an unknown cause. So the zero of these shifts is unsure by about that much, and those from the blank were mostly more negative than the measured ones.", "threshold_shift_of_all_cells_V": {"mean": -1.091, "standard_error": 0.063, "cells": 128, "mean_from_the_stack_with_no_layer": -0.827}, "r2SCAN": {"vacuum_step_hafnia_less_silica_eV": -0.078, "slab_gap_eV": 3.852, "highest_filled_state_shares": {"Si": 0.0, "O": 0.95, "Hf": 0.05, "Y": 0.0, "Ba": 0.0}, "lowest_empty_state_shares": {"Si": 0.14, "O": 0.66, "Hf": 0.05, "Y": 0.08, "Ba": 0.07}, "threshold_shift_V": -1.717, "largest_force_left_eV_per_angstrom": 0.085, "dopants": {"Ba": {"effective_coordination_number": 5.53, "oxygen_bond_angstrom": 2.724, "share_of_its_oxygens_on_Si": 0.46, "share_of_its_oxygens_on_Hf": 0.62}, "Y": {"effective_coordination_number": 5.07, "oxygen_bond_angstrom": 2.273, "share_of_its_oxygens_on_Si": 0.32, "share_of_its_oxygens_on_Hf": 0.74}}, "Si_O_Si_bridges": 43, "oxygens_on_one_Si": 10, "O_O_bonds": 0}, "structure_from_the_learned_potentials": {"cell_angstrom": [10.5, 10.5, 29.0], "elements": "Si O O Si O O Si O O O O O O O O O O O Si Si O Si O O O O Si Si O O Si O O Si Si O Si O Si Si O O O O Si Si O O O O O O O Si Si O O O Si Si Si O O Si O O O Si O O O Si O O O O Hf O O O O Hf O O O O Hf O O O O O O Hf O Hf O O Hf O O O O Hf Hf Hf Hf Hf O Hf Hf Hf Hf O Hf Hf Hf O Hf O O O O Hf O Hf O O O O O O O O O O Hf O O Hf O Hf O O Y O O O O Ba O Ba O Y Y Ba O O Y O O Ba", "tags": "001001101000110110010000100110111011001001111000011011011100100101110101111211211112112222121222212212221121211121221122111221112212122211222112111111111111111111", "positions_angstrom": [[9.808, 4.388, 5.902], [6.827, 3.411, 7.696], [10.311, 6.445, 12.583], [0.954, 9.727, 6.35], [6.502, 7.398, 5.354], [4.742, 6.869, 9.94], [2.936, 4.449, 9.042], [2.878, 5.903, 8.258], [8.439, 7.891, 9.675], [0.759, 0.532, 5.364], [5.803, 4.938, 5.906], [9.678, 7.114, 7.358], [2.143, 9.94, 10.972], [6.615, 4.072, 10.118], [9.866, 4.404, 7.517], [2.946, 8.362, 8.978], [5.83, 1.683, 9.388], [4.779, 7.23, 7.191], [6.358, 0.833, 6.338], [9.557, 10.401, 13.047], [8.28, 4.0, 5.508], [10.03, 7.358, 5.794], [0.396, 3.266, 5.41], [7.738, 0.859, 7.236], [1.401, 5.988, 15.111], [0.888, 8.255, 5.668], [6.811, 3.658, 6.1], [9.442, 9.095, 10.235], [3.151, 0.923, 9.086], [4.859, 0.7, 7.054], [10.382, 4.079, 9.024], [2.523, 7.315, 11.356], [8.551, 4.685, 11.766], [3.263, 0.778, 7.488], [5.824, 3.183, 8.957], [3.201, 4.852, 10.627], [3.914, 7.117, 8.534], [10.159, 9.804, 7.372], [7.937, 3.427, 10.849], [6.037, 6.415, 6.549], [4.265, 3.652, 8.515], [1.627, 2.062, 13.869], [9.226, 3.14, 9.774], [1.494, 3.703, 8.86], [3.826, 6.242, 11.171], [0.844, 1.93, 6.214], [7.196, 6.24, 7.708], [6.655, 10.052, 5.357], [10.175, 5.834, 5.228], [1.868, 2.09, 11.105], [10.5, 5.301, 10.133], [2.39, 1.992, 6.778], [0.406, 8.436, 10.057], [2.834, 0.887, 10.654], [7.415, 8.677, 5.751], [8.957, 9.42, 11.769], [10.322, 1.091, 12.225], [4.092, 0.885, 11.644], [9.21, 0.554, 7.883], [8.287, 7.394, 8.126], [0.926, 2.249, 12.418], [6.299, 2.237, 5.493], [8.869, 8.301, 5.107], [2.008, 8.497, 10.294], [10.222, 1.77, 7.414], [0.438, 3.83, 12.438], [4.728, 6.156, 12.506], [4.715, 4.996, 13.779], [7.6, 8.695, 7.393], [9.068, 0.007, 9.444], [2.43, 9.941, 7.018], [10.153, 5.112, 11.728], [6.025, 4.094, 13.59], [6.136, 3.122, 16.515], [2.634, 0.875, 17.134], [6.322, 8.978, 23.882], [6.348, 5.036, 16.671], [4.886, 8.427, 18.852], [2.823, 8.98, 23.884], [7.863, 5.087, 18.115], [4.248, 2.808, 18.659], [4.31, 1.915, 16.798], [1.093, 2.634, 18.981], [4.568, 6.575, 21.88], [9.804, 0.069, 20.236], [6.403, 0.126, 20.22], [4.566, 2.577, 23.456], [9.82, 6.539, 23.841], [1.07, 9.3, 22.071], [2.82, 3.726, 23.893], [4.704, 5.7, 17.941], [6.318, 1.284, 23.827], [2.902, 3.656, 16.488], [2.82, 10.415, 22.35], [1.062, 1.329, 21.871], [6.322, 10.415, 22.354], [4.566, 1.324, 21.87], [4.604, 1.553, 14.801], [9.821, 10.419, 22.357], [9.822, 8.982, 23.889], [9.868, 5.221, 20.194], [4.571, 9.298, 22.065], [8.07, 1.328, 21.875], [4.572, 7.831, 23.46], [2.56, 3.847, 18.63], [1.714, 3.923, 14.895], [1.068, 2.577, 23.461], [4.098, 0.113, 13.515], [6.315, 3.726, 23.884], [0.879, 6.601, 19.656], [9.549, 9.078, 18.788], [8.193, 6.344, 19.768], [8.073, 7.831, 23.461], [2.59, 7.619, 19.151], [6.318, 5.166, 22.36], [2.819, 5.166, 22.366], [4.455, 6.669, 19.71], [5.973, 10.354, 13.221], [1.071, 7.833, 23.466], [9.818, 1.287, 23.831], [2.845, 5.232, 20.176], [0.852, 9.914, 18.274], [7.611, 8.039, 18.935], [9.82, 5.169, 22.367], [8.073, 6.577, 21.879], [3.131, 9.586, 18.114], [5.05, 0.158, 17.51], [4.898, 5.829, 15.205], [8.071, 4.051, 22.074], [8.074, 9.3, 22.068], [2.79, 10.458, 20.111], [2.82, 6.538, 23.837], [8.559, 0.616, 14.079], [2.816, 1.284, 23.822], [1.069, 4.053, 22.079], [6.323, 6.536, 23.831], [6.486, 9.708, 18.578], [1.413, 5.402, 17.941], [4.566, 4.048, 22.069], [8.068, 2.58, 23.461], [9.818, 3.728, 23.893], [1.076, 0.854, 19.782], [10.113, 7.22, 17.962], [1.066, 6.58, 21.883], [9.746, 5.372, 16.776], [3.142, 8.948, 13.677], [9.867, 7.815, 20.325], [7.556, 2.187, 11.79], [10.491, 3.549, 15.815], [0.131, 0.857, 16.075], [2.8, 8.532, 16.5], [6.553, 2.65, 19.846], [7.89, 5.725, 15.557], [6.747, 1.936, 13.856], [3.008, 6.488, 16.628], [7.55, 6.632, 13.285], [0.031, 9.399, 13.869], [3.256, 4.384, 13.646], [1.405, 7.73, 13.664], [6.282, 5.617, 20.252], [8.274, 10.279, 17.76], [6.403, 10.362, 10.648]]}, "structure_after_r2SCAN": {"cell_angstrom": [10.5, 10.5, 29.0], "elements": "Si O O Si O O Si O O O O O O O O O O O Si Si O Si O O O O Si Si O O Si O O Si Si O Si O Si Si O O O O Si Si O O O O O O O Si Si O O O Si Si Si O O Si O O O Si O O O Si O O O O Hf O O O O Hf O O O O Hf O O O O O O Hf O Hf O O Hf O O O O Hf Hf Hf Hf Hf O Hf Hf Hf Hf O Hf Hf Hf O Hf O O O O Hf O Hf O O O O O O O O O O Hf O O Hf O Hf O O Y O O O O Ba O Ba O Y Y Ba O O Y O O Ba", "tags": "001001101000110110010000100110111011001001111000011011011100100101110101111211211112112222121222212212221121211121221122111221112212122211222112111111111111111111", "positions_angstrom": [[9.808, 4.388, 5.902], [6.827, 3.411, 7.696], [10.41, 6.42, 12.602], [0.954, 9.727, 6.35], [6.502, 7.398, 5.354], [4.768, 6.837, 9.907], [2.935, 4.446, 9.035], [2.878, 5.903, 8.258], [8.457, 7.888, 9.67], [0.759, 0.532, 5.364], [5.803, 4.938, 5.906], [9.678, 7.114, 7.358], [2.156, 9.93, 10.953], [6.642, 4.068, 10.118], [9.866, 4.404, 7.517], [2.979, 8.377, 8.972], [5.819, 1.69, 9.361], [4.779, 7.23, 7.191], [6.358, 0.833, 6.338], [9.665, 10.386, 12.985], [8.28, 4.0, 5.508], [10.03, 7.358, 5.794], [0.396, 3.266, 5.41], [7.738, 0.859, 7.236], [1.586, 5.815, 15.004], [0.888, 8.255, 5.668], [6.811, 3.658, 6.1], [9.488, 9.078, 10.214], [3.181, 0.894, 9.07], [4.859, 0.7, 7.054], [10.4, 4.09, 9.02], [2.551, 7.286, 11.314], [8.619, 4.678, 11.748], [3.263, 0.778, 7.488], [5.828, 3.194, 8.965], [3.207, 4.836, 10.613], [3.914, 7.117, 8.534], [10.159, 9.804, 7.372], [7.977, 3.43, 10.843], [6.037, 6.415, 6.549], [4.265, 3.652, 8.515], [1.724, 1.954, 13.748], [9.248, 3.144, 9.748], [1.5, 3.698, 8.829], [3.849, 6.223, 11.14], [0.844, 1.93, 6.214], [7.196, 6.24, 7.708], [6.655, 10.052, 5.357], [10.175, 5.834, 5.228], [1.962, 2.082, 11.043], [10.539, 5.308, 10.124], [2.39, 1.992, 6.778], [0.44, 8.419, 9.997], [2.897, 0.848, 10.635], [7.415, 8.677, 5.751], [9.03, 9.383, 11.752], [10.382, 1.064, 12.104], [4.186, 0.799, 11.578], [9.21, 0.554, 7.883], [8.287, 7.394, 8.126], [0.992, 2.212, 12.332], [6.299, 2.237, 5.493], [8.869, 8.301, 5.107], [2.034, 8.483, 10.287], [10.222, 1.77, 7.414], [0.508, 3.789, 12.378], [4.793, 6.121, 12.437], [4.863, 4.904, 13.639], [7.6, 8.695, 7.393], [9.093, -0.002, 9.437], [2.43, 9.941, 7.018], [10.223, 5.102, 11.73], [6.208, 4.067, 13.427], [6.442, 2.912, 16.166], [2.87, 0.709, 16.953], [6.618, 8.771, 23.614], [6.595, 4.844, 16.443], [5.141, 8.216, 18.552], [3.12, 8.774, 23.616], [8.11, 4.879, 17.859], [4.54, 2.647, 18.445], [4.542, 1.734, 16.627], [1.35, 2.428, 18.783], [4.865, 6.369, 21.612], [10.087, -0.125, 19.97], [6.692, -0.102, 19.917], [4.863, 2.371, 23.188], [10.116, 6.332, 23.573], [1.366, 9.093, 21.803], [3.116, 3.519, 23.625], [5.007, 5.485, 17.72], [6.614, 1.078, 23.559], [3.143, 3.482, 16.326], [3.117, 10.208, 22.082], [1.359, 1.123, 21.603], [6.618, 10.209, 22.086], [4.862, 1.118, 21.602], [4.718, 1.502, 14.612], [10.118, 10.213, 22.089], [10.118, 8.776, 23.62], [10.146, 5.029, 19.919], [4.868, 9.091, 21.797], [8.367, 1.122, 21.606], [4.868, 7.625, 23.192], [2.805, 3.643, 18.433], [1.922, 3.777, 14.774], [1.364, 2.371, 23.193], [4.262, -0.014, 13.408], [6.611, 3.52, 23.616], [1.142, 6.408, 19.416], [9.801, 8.893, 18.548], [8.462, 6.148, 19.513], [8.369, 7.625, 23.193], [2.87, 7.364, 18.763], [6.615, 4.959, 22.092], [3.115, 4.96, 22.098], [4.754, 6.464, 19.465], [6.126, 10.223, 13.136], [1.367, 7.627, 23.198], [10.115, 1.08, 23.563], [3.143, 5.057, 19.925], [1.121, 9.688, 18.026], [7.875, 7.838, 18.663], [10.117, 4.962, 22.099], [8.37, 6.371, 21.611], [3.365, 9.367, 17.824], [5.307, -0.056, 17.186], [5.069, 5.709, 15.068], [8.367, 3.845, 21.806], [8.371, 9.094, 21.8], [3.079, 10.212, 19.824], [3.117, 6.332, 23.569], [8.681, 0.606, 14.021], [3.112, 1.078, 23.554], [1.366, 3.846, 21.811], [6.62, 6.329, 23.563], [6.739, 9.495, 18.274], [1.627, 5.165, 17.749], [4.862, 3.842, 21.8], [8.365, 2.373, 23.193], [10.114, 3.522, 23.625], [1.371, 0.63, 19.531], [10.394, 7.055, 17.708], [1.363, 6.374, 21.615], [9.974, 5.258, 16.519], [3.299, 8.825, 13.471], [10.133, 7.62, 20.073], [7.623, 2.156, 11.736], [10.686, 3.398, 15.669], [0.219, 0.787, 15.98], [2.951, 8.343, 16.178], [6.886, 2.428, 19.624], [8.075, 5.656, 15.355], [6.86, 1.923, 13.854], [3.226, 6.306, 16.518], [7.598, 6.681, 13.185], [0.18, 9.421, 13.797], [3.444, 4.211, 13.498], [1.544, 7.715, 13.762], [6.567, 5.424, 19.99], [8.54, 10.096, 17.478], [6.51, 10.382, 10.602]]}, "run_times": ["melt and quench of 2 cells with the learned potential PET-MAD, 64 runs (162 atoms): 2,029 to 4,530 s each on 4 vCPUs (AMD EPYC, Intel Xeon).", "r²SCAN relaxation, 128 runs (162 atoms): 105 to 1,453 s each on 16 vCPUs (AMD EPYC, Intel Xeon).", "HSE06 single point, 4 runs (162 atoms): 361 to 460 s each on 16 vCPUs (AMD EPYC)."]}